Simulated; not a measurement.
{"formula": "BaInGe2S6", "space_group": "C2/c", "property": "electric field gradients and quadrupole couplings", "method": {"name": "r²SCAN+rVV10", "program": "dft", "known_error": "In our tests on 74 crystals, 83 quadrupole couplings of various elements lay typically 10% from the measured ones, and within 25% four times in five, though small ones can be far off."}, "notes": ["The gradients are for atoms at rest. Vzz is the tensor's principal value of largest size. A coupling is the size of eQVzz/h, for the isotope's tabulated quadrupole moment Q (Stone, IAEA, INDC(NDS)-0833, 2021). A site's number counts its element's sites in the structure's order.", "Spin–orbit coupling is left out, which can move the gradients at and beside In. In our tests it moved some heavy elements' by next to nothing, and Bi's in Bi₂Se₃ by over half."], "caution": "Some of these results are doubtful; see the notes after them.", "structure": {"cell": {"a": 12.313, "b": 11.457, "c": 7.317, "beta": 108.5}, "sites": [["Ba", "4e", 0, 0.1835, 0.25], ["In", "4e", 0, 0.6031, 0.25], ["Ge", "8f", 0.2048, 0.0944, 0.7709], ["S", "8f", 0.1035, 0.4167, 0.1306], ["S", "8f", 0.1358, 0.0265, 0.0079], ["S", "8f", 0.1572, 0.2785, 0.6692]], "relaxed_in": "r²SCAN+rVV10", "starting_structure": "a calculated one from the Alexandria database"}, "values": {"sites": {"Ba": {"Vzz_1e21_V_per_m2": 9.13, "asymmetry": 0.42, "isotope": "137Ba", "quadrupole_coupling_size_MHz": 52.1, "highest_NQR_line_MHz": 26.8}, "In": {"Vzz_1e21_V_per_m2": -4.39, "asymmetry": 0.56, "Vzz_axis": "at 33° to its shortest bond (to S)", "isotope": "115In", "quadrupole_coupling_size_MHz": 82.0, "highest_NQR_line_MHz": 13.3}, "Ge": {"Vzz_1e21_V_per_m2": 5.53, "asymmetry": 0.1, "isotope": "73Ge", "quadrupole_coupling_size_MHz": 26.2, "highest_NQR_line_MHz": 4.36}, "S1": {"Vzz_1e21_V_per_m2": 11.2, "asymmetry": 0.97, "isotope": "33S", "quadrupole_coupling_size_MHz": 18.7, "highest_NQR_line_MHz": 10.7}, "S2": {"Vzz_1e21_V_per_m2": 18.6, "asymmetry": 0.39, "isotope": "33S", "quadrupole_coupling_size_MHz": 31.3, "highest_NQR_line_MHz": 16.0}, "S3": {"Vzz_1e21_V_per_m2": 13.2, "asymmetry": 0.9, "isotope": "33S", "quadrupole_coupling_size_MHz": 22.2, "highest_NQR_line_MHz": 12.5}}}, "ground_state": {"method": "r²SCAN+rVV10", "program": "dft", "energy_above_hull_meV_per_atom": 98, "magnetic_order": "none"}, "notes_on_the_results": {"notes": ["By Löwdin's projections, In's p orbital along the axis of Vzz holds 0.53 electrons, and the two across it 0.50 each on average. These counts move charge from anions to cations, so they compare only between sites with like neighbours, and to about 0.03 electron. In our tests an imbalance of under 0.2 electron followed the gradient poorly.", "At Ba, Ge, S1, S2 and S3, a coarser mesh of k-points may change the gradient by up to a quarter, or by 0.04 × 10²¹ V/m² where it is small.", "Where the asymmetry is near 1, Vzz's sign and axis say little."]}, "run_times": {"this_property": ["r²SCAN+rVV10 single point with electric field gradients, 2 runs (20 atoms): 25 s (196 k-points) and 37 s (384 k-points) on 16 vCPUs (AMD EPYC).", "r²SCAN+rVV10 single point (20 atoms, 196 k-points): 42 s on 16 vCPUs (AMD EPYC).", "Together these used 28 vCPU-minutes."]}}